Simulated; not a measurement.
{"formula": "BaSrCoO4", "space_group": "P2_1/m", "property": "magnetic ground state among collinear orders", "method": {"name": "r²SCAN+U (U = 2.3 eV on Co)", "program": "dft", "known_error": "On oxides and halides with a U in our tests, it told rightly whether a magnet has a net moment or is an antiferromagnet in 158 of 184, missed measured ordered moments by 0.3 μB on average, and gave an order to 10 of 11 that really have none. Its competing phases and elements may have used one too. Put on one zero, their energies agreed within 0.13 meV per atom in nine of ten, but about one magnetic run in fifty ended in another state."}, "notes": ["The moments are spins alone, and a site's is that within a sphere whose radius is about 0.4 of its atom's shortest bond.", "A label such as O1 counts that element's sites, in the structure's order.", "In our tests on oxides, the gap in r²SCAN with a U missed measured ones by 0.5 eV on average, and was about as often too wide as too narrow."], "caution": "Some of these results are doubtful; see the notes after them.", "values": {"magnetic_order": "antiferromagnetic", "kind_of_order_is_decided_in_this_method": true, "net_moment_μB_per_formula_unit": 0.0, "site_moments_μB": {"Co": [2.93, -2.93], "O1": [0.42, -0.42], "O2": [0.36, -0.36], "O3": [0.36, -0.36]}, "list_of_orders": [{"order": "the ground state's order (spins opposed in half of the Co–Co pairs at 4.49 Å, half at 5.39 Å, all at 5.80 Å and none at 7.32 Å)", "energy_meV_per_magnetic_atom": -11.1}, {"order": "spins opposed in half of the Co–Co pairs at 4.49 Å, half at 5.39 Å, all at 5.80 Å and all at 7.32 Å", "energy_meV_per_magnetic_atom": -10.7}, {"order": "spins opposed in half of the Co–Co pairs at 4.49 Å, half at 5.39 Å, none at 5.80 Å and all at 7.32 Å", "energy_meV_per_magnetic_atom": -9.9}, {"order": "spins opposed in half of the Co–Co pairs at 4.49 Å, half at 5.39 Å, none at 5.80 Å and none at 7.32 Å", "energy_meV_per_magnetic_atom": -9.2}, {"order": "spins opposed in all of the Co–Co pairs at 4.49 Å, all at 5.39 Å, none at 5.80 Å and none at 7.32 Å", "energy_meV_per_magnetic_atom": -0.5}, {"order": "parallel spins", "energy_meV_per_magnetic_atom": 0}]}, "structure": {"cell": {"a": 5.803, "b": 5.835, "c": 7.318, "beta": 108.9}, "sites": [["Ba", "2e", 0.2086, 0.25, 0.428], ["Sr", "2e", 0.2988, 0.25, 0.961], ["Co", "2e", 0.7378, 0.25, 0.8078], ["O", "2e", 0.9116, 0.25, 0.0573], ["O", "2e", 0.9333, 0.25, 0.6614], ["O", "4f", 0.4695, 0.5119, 0.2428]], "relaxed_in": "r²SCAN+U (U = 2.3 eV on Co)", "starting_structure": "a calculated one from the Alexandria database"}, "ground_state": {"method": "r²SCAN+U", "program": "dft", "energy_above_hull_meV_per_atom": 50}, "notes_on_the_results": {"notes": ["By their coarse meshes of k-points, the list's energies can be several meV off.", "Spins are opposed in half of the Co–Co pairs at 4.49 Å and in half at 5.33 Å. The spins form alternating (110) layers, 4.0 Å apart.", "This is the lowest state found from 13 collinear starts. The list's distances and energies, per Co, are from rougher runs with fewer k-points, on the structure relaxed from parallel spins. With the full k-points, and relaxed only where that promised a gain, this state lies 11.1 meV per Co below parallel spins. Relaxing this order promised next to no gain, so its structure is the one to which the parallel start relaxed. The list leaves out further states, from −6.5 up."]}}